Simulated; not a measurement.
{"formula": "CaTe2O5", "space_group": "P2_1/c", "property": "the electronic and static permittivities, Born charges and optical vibrations at Γ", "method": {"name": "a repeat of the dielectric response, starting from the crystal as relaxed in r²SCAN", "program": "VASP 6.6.1", "run_in": "r²SCAN", "the_first_calculation_was_run_in": "r²SCAN", "as_run": ["VASP calculated the response to a field from finite fields, and the vibrations at Γ from displacements in r²SCAN, for the crystal as our DFT code relaxed it."], "by_quantity": ["birefringence: r²SCAN, of the electrons alone, at long wavelengths; in size", "refractive index: r²SCAN, of the electrons alone, at long wavelengths"], "the_first_calculation_in_general": "Perturbation theory gives the electronic permittivity and, except in most magnets, the Born charges. Where it can't take the ground state's functional, another stands in. Harmonic vibrations give the ions' part. Against measurements, r²SCAN's electronic permittivity was typically 5% off (HSE06's 2%), at worst 31% high or 66% low, and the top frequency 3%. Across 120 crystals, r²SCAN's static permittivity was typically 4% off below 20, and 21% above. Our DFT code gives the electrons' response and force constants. A repeat uses VASP. Our own scripts take slopes where runs give only forces or Berry phases, impose symmetry and sum rules, find the modes, and apply Gonze and Lee's formulas.", "caveats": ["VASP's response to a field is on a fixed k-mesh, and unlike our DFT code's has no test of its own error."]}, "notes": ["VASP calculated the response to a field from finite fields, and the vibrations at Γ from displacements in r²SCAN, for the crystal as our DFT code relaxed it.", "VASP's response to a field is on a fixed k-mesh, and unlike our DFT code's has no test of its own error. We set its finite fields up to 2.5 times as strong as those from which VASP warns of tunnelling."], "values": {"electronic_permittivity": 3.54, "static_permittivity": 12.8, "refractive_index": 1.881, "birefringence": 0.169, "lowest_optical_vibration_at_Γ_in_cm⁻¹": 56, "highest_vibration_at_Γ_without_the_longitudinal_shift_in_cm⁻¹": 800, "highest_vibration_at_Γ_with_the_longitudinal_shift_in_cm⁻¹": 801}, "structure": {"cell": {"a": 9.469, "b": 5.735, "c": 11.093, "beta": 114.76}, "sites": [["Ca", "4e", 0.0221, 0.2012, 0.1396], ["Te", "4e", 0.2612, 0.6809, 0.2215], ["Te", "4e", 0.3492, 0.143, 0.4901], ["O", "4e", 0.1171, 0.6428, 0.5866], ["O", "4e", 0.1391, 0.511, 0.2855], ["O", "4e", 0.2043, 0.522, 0.8453], ["O", "4e", 0.2253, 0.0883, 0.5977], ["O", "4e", 0.4779, 0.6066, 0.0909]], "relaxed_in": "r²SCAN", "starting_structure": "a measured one from the Crystallography Open Database"}, "notes_on_the_results": {"notes": ["Electronic permittivity ε∞, with the ions held: 3.28 along b, and from 3.41 to 3.92 in the plane of a and c, with a mean of 3.54. Well below the gap and above the vibrations, the mean gives a refractive index of 1.881, and the birefringence is 0.169.", "Born charges in e, as means over directions, with their range over an element's sites: Ca +2.62, Te +3.53 to +3.56, O −2.24 to −1.75.", "Static permittivity, with the ions free and the cell held: 9.89 along b, and from 8.46 to 19.9 in the plane of a and c, with a mean of 12.8. Of the 9.22 that the ions add to the mean, 1.83 comes from the vibration at 60 cm⁻¹ (kinetic energy 71% Te, 18% O and 11% Ca) and 0.85 from that at 256 cm⁻¹ (64% Ca, 19% O and 17% Te). The lowest vibration that adds 0.1 or more is at 56 cm⁻¹ (86% Te and 12% O), and adds 0.27. The polar vibrations' mean frequency, weighted by what each adds and taken over inverse squares, is 103 cm⁻¹.", "Optical vibrations at Γ, without the longitudinal shift, run from 56 to 800 cm⁻¹, and number 93. The lowest one's kinetic energy is 80% Te and 11% O, and the highest one's 92% O. With the field that a long polar wave brings, the highest frequency in any direction is 801 cm⁻¹."]}, "run_times": {"this_calculation": ["VASP, r²SCAN finite-field permittivity and Born charges with their ground state (32 atoms, 24 k-points): 1.8 h on 16 vCPUs (AMD EPYC).", "VASP, r²SCAN forces in one displaced cell for Γ phonons, 48 runs (32 atoms, 16 k-points): 4.5 to 22 min each on 16 vCPUs, summing to 6.2 h.", "Together these used 129 vCPU-hours."]}}